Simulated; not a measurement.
{"formula": "Pt2Al", "space_group": "Pnma", "property": "Bader charges", "method": {"name": "r²SCAN, with Bader's analysis of the density", "program": "our DFT code", "known_error": "In our tests on over 100 crystals, our DFT code's and VASP's mean charges of an element differed by 0.01 e in the median, and by about 0.3 e at most, in perchlorates, where our DFT code's match a calculation with all the electrons."}, "notes": ["Sites are numbered by element in the order of the structure's list, and are given only where an element's atoms differ by 0.05 e or more.", "A Bader charge is not an oxidation state: in a salt it's usually smaller, and in an alloy it also counts how the atoms share the space.", "Our own script averages the atoms' charges, and gives any maximum of the density on a bond between two like atoms of a non-metal or metalloid to those atoms.", "Electrons between the atoms, as in an electride, count as an atom's unless the density has a maximum there.", "The values leave out spin–orbit coupling."], "structure": {"cell": {"a": 5.419, "b": 4.07, "c": 7.94}, "sites": [["Pt", "4c", 0.0455, 0.25, 0.2092], ["Pt", "4c", 0.1594, 0.25, 0.5684], ["Al", "4c", 0.1893, 0.25, 0.8962]], "relaxed_in": "r²SCAN", "starting_structure": "a calculated one from the Materials Project"}, "values": {"mean_charges_e": {"Pt": -1.11, "Al": 2.22}, "charges_of_unlike_sites_e": {"Pt1": -1.04, "Pt2": -1.18}, "mean_basin_volumes_Å3": {"Pt": 19.6, "Al": 4.6}}, "ground_state": {"method": "r²SCAN", "program": "our DFT code", "energy_above_hull_meV_per_atom": 0, "magnetic_order": "none"}, "run_times": {"this_property": ["Our DFT code, r²SCAN single point with Bader charges (12 atoms, 500 k-points): 29 s on 4 vCPUs (AMD EPYC)."]}}